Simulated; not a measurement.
{"formula": "Ba2Sn", "space_group": "Pnma", "property": "point defect", "of": {"defect": "K on Ba's site", "site": ["Ba", "4c", 0.0202, 0.25, 0.178]}, "method": {"name": "DD-RSH-CAM supercell at one k-point, with the atoms held where r²SCAN left them after a search in PBEsol, and corrected for its size", "program": "VASP 6.6.1, with our DFT code for the band gap and the permittivities, and pydefect 0.10.1 for the correction", "known_error": "Four deep acceptors' levels were 0.4 to 1.2 eV deeper than measured."}, "notes": ["Only the nearest neighbours are listed, so longer bonds may be left out.", "A shallow level's depth isn't the hybrid's own, since the model takes its mass and permittivity from the study in r²SCAN."], "caution": "Some of these results are doubtful; see the notes after them.", "values": {"host_band_gap_eV": 0.24, "stable_charges": [0, -1], "transition_levels": [{"charges": "0/-1", "above_valence_band_eV": 0.0, "below_conduction_band_eV": 0.24, "kind": "shallow acceptor"}]}, "structure": {"cell": {"a": 8.816, "b": 5.672, "c": 10.656}, "sites": [["Ba", "4c", 0.0202, 0.25, 0.178], ["Ba", "4c", 0.1533, 0.25, 0.5795], ["Sn", "4c", 0.2491, 0.25, 0.8975]], "relaxed_in": "r²SCAN", "starting_structure": "a calculated one from the Materials Project"}, "ground_state": {"method": "r²SCAN", "program": "our DFT code", "energy_above_hull_meV_per_atom": 0, "magnetic_order": "none"}, "notes_on_the_results": {"notes": ["Those differ slightly, which adds to the error of any difference between the runs, and can by itself fail a check.", "Charges from +1 to −1 were calculated, in a supercell of 48 atoms whose images lie 13.8 Å apart. There, at one mean-value k-point, away from Γ, VASP relaxed nine defect structures with PBEsol, and then, with r²SCAN, the best at each charge that the defect held. A relaxation stops, often at its first step in the second functional, once it is predicted to gain under 4 meV more in the first or 8 meV in the second, and that gain is counted. One that runs out of steps may have up to 50 meV left. The size correction (after Kumagai and Oba) uses a static permittivity of 23 to 30 by axis, from our DFT code's perturbation theory with r²SCAN. That functional gives this crystal a direct gap of only 0.25 eV, so the permittivity is a rough one, from a coarse k-mesh that avoids the points of high symmetry. Of two sites it is on the one that is lowest at a charge of −1, by 0.09 eV in PBEsol. Its other charges were started only there, and on another site its levels may differ.", "VASP then ran DD-RSH-CAM on two of the defect's structures and on the perfect cell, with the atoms held. Those are the states that were stable in r²SCAN or might become so, and the hybrid hasn't tested any other charge. The valence-band top is the perfect cell's highest level, moved by r²SCAN's step from its k-point to the true top, and the gap of 0.2 eV is DD-RSH-CAM's by our DFT code. These values leave out spin–orbit coupling, which hardly changes the ground state's gap. DD-RSH-CAM's share of exact exchange falls from 100% at short range to 6% at long range, which is the inverse of the crystal's electronic permittivity, and is half way between at 0.4 Å.", "As the Fermi level rises through the gap, the defect's charge goes from 0 to −1. (0/−1) is shallow: no deeper state of its hole was found, and a hydrogen-like model with a calculated band mass of 0.33 free-electron masses binds it by under 0.01 eV. No positive state was found to be stable in the gap.", "Counting from the valence-band top, the study from r²SCAN's energies, in HSE06's gap of 0.4 eV, has (0/−1) shallow, under 0.01 eV from the valence-band top by a hydrogen-like model.", "At a charge of −1, it has 5 Sn at 3.72 to 4.34 Å and 6 Ba at 4.05 to 4.45 Å, where Ba had 5 Sn at 3.61 to 4.20 Å and 6 Ba at 4.13 to 4.44 Å.", "In DD-RSH-CAM some of the charge is in a band at a charge of 0, so that state is left out.", "These further numbers aren't settled. A state at a charge of 0 isn't counted, since some of the charge is in a band. If it is counted, then by DD-RSH-CAM's own states, at 0 and −1, (0/−1) lies 0.12 eV inside the valence band. The energy of so spread a hole depends on the cell. At its one k-point, the perfect crystal's highest filled level lies 0.30 eV below the valence-band top, and the hole gains up to 0.09 eV by exchange with itself.", "The remaining notes are on the crystal's structure and ground state.", "In r²SCAN, a gap as narrow as this crystal's is often half the real one, or less."]}, "run_times": {"this_property": ["Our DFT code, r²SCAN DFPT permittivity and Born charges with their ground state (12 atoms, 90 k-points, further k-points of its own for the field's response): 85 s on 16 vCPUs (AMD EPYC).", "Our DFT code, RPA@r²SCAN dielectric matrix at one q-point with its ground state (12 atoms, 2 k-points, 2,223 empty bands, 100 eV screening cutoff): 1.9 min on 16 vCPUs (AMD EPYC).", "Our DFT code, DD-RSH-CAM single point (12 atoms, 45 k-points): 2.0 min on 32 vCPUs (AMD EPYC).", "Our DFT code, DD-RSH-CAM's screened stand-in single point with band energies, 3 runs (12 atoms, 45 k-points): from 3.0 min (bands at 3 k-points) to 4.9 min (bands at 7 k-points) on 32 vCPUs (AMD EPYC), summing to 12 min.", "Our DFT code, r²SCAN single point, 2 runs (12 atoms): 11 s (24 k-points) and 22 s (90 k-points) on 4 vCPUs (AMD EPYC).", "Our DFT code, HSE06 single point with band energies, 2 runs (12 atoms, 45 k-points): 2.4 min (bands at 3 k-points) and 3.1 min (bands at 7 k-points) on 32 vCPUs (AMD EPYC).", "Our DFT code, r²SCAN single point with band energies (12 atoms, 54 k-points, bands at 4 k-points): 16 s on 4 vCPUs (AMD EPYC).", "Our DFT code, r²SCAN DFPT permittivity and Born charges with their ground state (12 atoms, 16 k-points): 3.3 min on 16 vCPUs (AMD EPYC).", "Our DFT code, r²SCAN DFPT Γ-point phonons with their ground state (12 atoms, 16 k-points): 5.2 min on 16 vCPUs (AMD EPYC).", "pydefect, finite-size charge corrections, 9 runs: 2 s each on 4 vCPUs (Intel Xeon), summing to 18 s.", "Its runs, timed or not, include those on the perfect crystal, and the semilocal search for the defect's structures."]}}